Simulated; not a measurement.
{"formula": "Ca3Ni4Sn4", "space_group": "I-43m", "property": "relaxed structure and formation energy", "method": {"name": "r²SCAN", "program": "dft", "known_error": "On magnetic metals in our tests, it missed measured formation enthalpies by 0.08 eV per atom and volumes by 2% on average. Its competing phases and elements may have used any of our builds. Put on one zero, their energies agreed within 0.13 meV per atom in nine of ten, but about one magnetic run in fifty ended in another state."}, "notes": ["A learned potential took the relaxation's first steps, and DFT finished it. No distortion of lower symmetry was looked for, except any that an order of spins or orbitals brings, so the crystal may be unstable against one.", "The values with spin–orbit coupling rest on a further run, with no atom moved and the spins started along c. All the others leave it out.", "The hull is built from a list of measured and predicted phases of these elements, in the same method. Most of those were relaxed by a learned potential and then loosely by DFT, which in a few left the potential's cell as it was.", "In our tests the cohesive energies of 22 transition metals missed by 0.4 eV per atom on average, and a compound carries its elements' errors in proportion.", "The states at the Fermi level are averaged over about 0.1 eV.", "The formation energy is relative to fcc Ca, ferromagnetic fcc Ni and grey Sn.", "Our list of phases has no other structure of this formula, so none was compared.", "r²SCAN puts grey tin, the reference for Sn, about 0.1 eV per atom too far below white tin, the metal (against the real difference in Mehl et al., arXiv:2010.07168). So a metal's formation energy can be about 0.1 eV too high for each Sn atom, as our fit to measured intermetallics also finds, with a wide scatter. That changes its energy above the hull only where elemental Sn is a competing phase."], "caution": "Some of these results are doubtful; see the notes after them.", "structure": {"cell": {"a": 7.718}, "sites": [["Ca", "6b", 0, 0.5, 0.5], ["Ni", "8c", 0.1197, 0.1197, 0.1197], ["Sn", "8c", 0.3031, 0.3031, 0.3031]], "relaxed_in": "r²SCAN", "before_relaxation": {"source": "a calculated one from the Alexandria database", "space_group": "I-43m", "cell": {"a": 7.787}, "sites": [["Ca", "6b", 0, 0.5, 0.5], ["Ni", "8c", 0.1204, 0.1204, 0.1204], ["Sn", "8c", 0.3032, 0.3032, 0.3032]]}}, "values": {"formation_energy_eV_per_atom": -0.458, "energy_above_hull_meV_per_atom": 16, "cohesive_energy_eV_per_atom": 3.9, "band_gap_eV": 0.0, "states_at_fermi_level_per_eV_per_atom": 0.61, "unenhanced_sommerfeld_coefficient_mJ_per_K2_per_mol_of_atoms": 1.44, "density_g_per_cm3": 5.99, "volume_Å3_per_atom": 20.9, "magnetic_order": "ferromagnetic", "kind_of_order_is_decided_in_this_method": true, "net_moment_μB_per_formula_unit": 1.46, "formation_energy_with_spin_orbit_eV_per_atom": -0.458, "band_gap_with_spin_orbit_eV": 0.0, "states_at_fermi_level_with_spin_orbit_per_eV_per_atom": 0.61, "dimensions_of_bonding": 3, "is_polar": false, "nearest_neighbours_Å": {"Ni–Sn": 2.45, "Ca–Sn": 3.18}, "neighbours": {"Ca": "8 Sn (4 at 3.18 and 4 at 3.64 Å), 4 Ni at 3.21 Å and 4 Ca at 3.86 Å", "Ni": "4 Sn (1 at 2.45 and 3 at 2.58 Å), 3 Ni at 2.61 Å and 3 Ca at 3.21 Å", "Sn": "4 Ni (1 at 2.45 and 3 at 2.58 Å) and 6 Ca (3 at 3.18 and 3 at 3.64 Å)"}, "lowest_mixture_of_other_formulas": [{"formula": "CaNi4Sn2", "space_group": "I4/mcm", "share_of_atoms": 0.636, "formation_energy_eV_per_atom": -0.316, "structure_is_from": "the Materials Project"}, {"formula": "CaSn", "space_group": "Cmcm", "share_of_atoms": 0.364, "formation_energy_eV_per_atom": -0.75, "structure_is_from": "the Materials Project"}], "energy_above_that_mixture_meV_per_atom": 16}, "notes_on_the_results": {"notes": ["The relaxed crystal is itself among the listed phases, one from Alexandria.", "DFT often gives a metal weak moments that the real one lacks, so this one's may not be real."]}, "run_times": {"relaxation_and_ground_state": ["The learned potential PET-OMat, first guess at the structure, which DFT may not use (11 atoms): 9 s on 4 vCPUs (AMD EPYC).", "r²SCAN single point, 8 runs: from 8 s (11 atoms, 6×6×6 k-mesh, light settings) to 70 s (22 atoms, 108 k-points, spin-polarised, light settings) on 4 vCPUs, summing to 5.0 min.", "r²SCAN single point (22 atoms, 108 k-points, spin-polarised, light settings): 37 s on 16 vCPUs (AMD EPYC).", "r²SCAN single point (22 atoms, 256 k-points, spin-polarised): 6 s on one H100 GPU.", "r²SCAN relaxation (11 atoms, 6×6×6 k-mesh, spin-polarised, 4 steps): 40 s on 4 vCPUs (Intel Xeon Platinum 8488C).", "r²SCAN relaxation (22 atoms, 256 k-points, spin-polarised, 5 steps): 1.8 min on 16 vCPUs (AMD EPYC).", "r²SCAN single point with band energies, 3 runs (11 atoms, 8×8×8 k-mesh, spin-polarised): from 57 s (bands at 14 k-points) to 61 s (bands at 8 k-points) on 4 vCPUs (Intel Xeon), summing to 3.0 min.", "r²SCAN single point with density of states (11 atoms, 5×5×5 k-mesh, 10×10×10 k-mesh for the density of states, spin-polarised): 27 s on 4 vCPUs (Intel Xeon 6975P-C).", "r²SCAN+SOC single point with density of states (11 atoms, 5×5×5 k-mesh, 10×10×10 k-mesh for the density of states): 15 min on 4 vCPUs (AMD EPYC 9R14).", "Together these used 2.2 vCPU-hours and 6 s of an H100."]}}